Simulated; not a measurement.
{"formula": "CuCl", "space_group": "F-43m", "property": "relaxed structure and ground state", "method": {"name": "BEEF-vdW", "program": "VASP 6.6.1", "in_general": "The crystal is relaxed with density functional theory in VASP, a plane-wave PAW code, using BEEF-vdW, a nonlocal van der Waals functional that was trained on molecules, solids and surfaces, with spin. DFT starts from a learned potential's guess (PET-MAD or PET-OMat) where that lies near the starting structure, and from the starting structure too where the guess goes far. A few collinear magnetic orders are tried wherever a moment survives, and the relaxation keeps the starting symmetry unless such an order lowers it. All this is at 0 K, for perfectly ordered crystals, without zero-point energy, spin–orbit coupling or a Hubbard U. VASP gives the energies, forces and stresses, and our own optimiser moves the atoms and the cell, with the stress corrected for the finite cutoff."}, "values": {"volume_Å3_per_atom": 20.91, "density_g_per_cm3": 3.93, "formation_energy_eV_per_atom": -0.495, "band_gap_eV": 0.64, "least_direct_gap_eV": 0.64, "magnetic_order": "none"}, "structure": {"cell": {"a": 5.51}, "sites": [["Cu", "4a", 0, 0, 0], ["Cl", "4c", 0.25, 0.25, 0.25]], "relaxed_in": "BEEF-vdW", "starting_structure": "a measured one from the Crystallography Open Database", "before_relaxation": {"space_group": "F-43m", "cell": {"a": 5.42}, "sites": [["Cu", "4a", 0, 0, 0], ["Cl", "4c", 0.25, 0.25, 0.25]]}}, "measured": ["Measured at an unlisted temperature: a = 5.420 Å (Hull and Keen, Physical Review B, 1994; COD 9013925). The relaxed volume is 5.1% larger."], "notes_on_the_results": {"notes": ["Relaxed CuCl: space group F-43m, 2 atoms in the primitive cell, 20.91 Å³ per atom, 3.93 g/cm³", "Neighbours: Cu has 4 Cl at 2.39 Å [CuCl₄ tetrahedron]. Cl has 4 Cu at 2.39 Å. The shortest Cu–Cu distance is 3.90 Å.", "Formation energy: −0.495 eV per atom, from fcc Cu (space group Fm-3m) and Cl₂ molecules.", "Magnetism: no moments. No lower state came from starting with parallel or opposed spins.", "Band gap (BEEF-vdW): 0.64 eV, direct, at Γ."]}, "run_times": {"this_calculation": ["VASP, BEEF-vdW single point, 5 runs: from 8 s (2 atoms, 6×6×6 k-mesh, light settings) to 20 s (4 atoms, 108 k-points, spin-polarised, light settings) on 16 vCPUs (AMD EPYC), summing to 73 s.", "The learned potential PET-OMat, finite-difference Hessian to precondition DFT's relaxation (2 atoms): 8 s on 4 vCPUs (Intel Xeon).", "VASP, BEEF-vdW relaxation (2 atoms, 6×6×6 k-mesh, 3 steps): 36 s on 16 vCPUs (AMD EPYC).", "VASP, BEEF-vdW single point with band energies (2 atoms, 8×8×8 k-mesh, bands at 110 k-points): 20 s on 16 vCPUs (AMD EPYC).", "Together these used 35 vCPU-minutes."]}}